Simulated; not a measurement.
{"formula": "C10H8ClN3O4", "space_group": "P-1", "property": "orbital make-up of the electronic states", "method": {"name": "r²SCAN+rVV10, with Löwdin's projections of the states", "program": "our DFT code", "known_error": "In our tests on 61 crystals, our DFT code and VASP agreed within 0.05 eV on a centre and 1 point on a share nine times in ten, but another choice of orbitals often changes a share by 10 to 60% of itself, and typically moves a centre by 0.1 eV, or by 0.3 for an early metal's d and 0.7 for a metal's p."}, "notes": ["Our DFT code projects the states on free atoms' orbitals, made orthogonal by Löwdin's method, and our own script averages over energy, so counts and shares are approximate.", "A shell's centre is the mean energy of the middle 80% of its filled states, over all its element's atoms, and its marks are the means around their 10% and 90% points. Its count includes its share of the bonds, so a formally empty shell has one too.", "What a shell has below the lowest energy that is counted, as in the 2s bands of N, O and F, is left out, so its count can be short.", "Energies are from the valence-band top, and states are counted down to −12 eV. A shell may have gaps between its marks, so its centre is a mean and needn't be a level. Weight in a distant band can pull a mark far out, and the centre too.", "The shares of the highest filled and the lowest empty state are means over any states that are degenerate with them. Those within 0.3 eV can differ, since a flatter band nearby can outweigh that state.", "The rest of the states lies in shells that aren't named, such as most elements' outer s, or in no orbital, as between the atoms."], "caution": "The crystal's structure or ground state is in some doubt; see the notes after the results.", "structure": {"cell": {"a": 6.215, "b": 7.615, "c": 12.516, "alpha": 94.16, "beta": 101.1, "gamma": 112.26}, "sites": [["C", "2i", 0.0217, 0.2532, 0.2387], ["C", "2i", 0.0418, 0.9135, 0.7163], ["C", "2i", 0.1085, 0.2454, 0.4616], ["C", "2i", 0.1379, 0.4267, 0.3111], ["C", "2i", 0.166, 0.1068, 0.7863], ["C", "2i", 0.2337, 0.622, 0.3028], ["C", "2i", 0.2957, 0.6038, 0.4824], ["C", "2i", 0.3314, 0.7314, 0.4091], ["C", "2i", 0.3368, 0.2735, 0.9685], ["C", "2i", 0.4333, 0.2282, 0.0778], ["H", "2i", 0.0148, 0.7466, 0.8491], ["H", "2i", 0.1447, 0.2477, 0.5504], ["H", "2i", 0.2113, 0.3413, 0.9728], ["H", "2i", 0.2903, 0.1323, 0.1107], ["H", "2i", 0.417, 0.8858, 0.4276], ["H", "2i", 0.445, 0.8415, 0.9305], ["H", "2i", 0.4797, 0.3641, 0.9336], ["H", "2i", 0.5323, 0.3622, 0.1362], ["O", "2i", 0.1422, 0.5876, 0.1159], ["O", "2i", 0.208, 0.0929, 0.8928], ["O", "2i", 0.2215, 0.2566, 0.7492], ["O", "2i", 0.3278, 0.876, 0.2116], ["N", "2i", -0.0022, 0.9159, 0.6057], ["N", "2i", 0.1789, 0.4185, 0.4243], ["N", "2i", 0.2343, 0.6993, 0.2044], ["Cl", "2i", 0.3717, 0.6459, 0.622]], "relaxed_in": "r²SCAN+rVV10", "starting_structure": "a measured one from the Crystallography Open Database"}, "values": {"filled_shells": {"C 2p": {"electrons_per_atom": 2.5, "centre_eV": -5.3, "lower_mark_eV": -9.2, "upper_mark_eV": -1.5}, "H 1s": {"electrons_per_atom": 0.7, "centre_eV": -5.44, "lower_mark_eV": -9.9, "upper_mark_eV": -2.3}, "O 2p": {"electrons_per_atom": 4.4, "centre_eV": -3.6, "lower_mark_eV": -8.2, "upper_mark_eV": -1.2}, "N 2p": {"electrons_per_atom": 2.7, "centre_eV": -5.7, "lower_mark_eV": -9.5, "upper_mark_eV": -1.5}, "Cl 3p": {"electrons_per_atom": 5.0, "centre_eV": -4.03, "lower_mark_eV": -7.5, "upper_mark_eV": -2.2}}, "shares_within_0.3_eV_of_the_valence_band_top_percent": {"C 2p": 73, "O 2p": 12, "Cl 3p": 10, "N 2p": 3, "the rest": 1}, "shares_within_0.3_eV_of_the_conduction_band_bottom_percent": {"C 2p": 40, "O 2p": 33, "N 2p": 24, "the rest": 3}, "shares_of_the_highest_filled_state_percent": {"C 2p": 77, "O 2p": 9, "Cl 3p": 8, "N 2p": 4, "H 1s": 1, "the rest": 1}, "shares_of_the_lowest_empty_state_percent": {"C 2p": 43, "O 2p": 32, "N 2p": 22, "the rest": 2}}, "ground_state": {"method": "r²SCAN+rVV10", "program": "our DFT code", "energy_above_hull_meV_per_atom": 403, "magnetic_order": "none"}, "notes_on_the_results": {"notes": ["The remaining notes are on the crystal's structure and ground state.", "In our tests on crystals of molecules, so narrow a gap in r²SCAN+rVV10 was typically 25 to 40% narrower than HSE06's, which may itself be too narrow."]}, "run_times": {"this_property": ["Our DFT code, r²SCAN+rVV10 single point with density of states (52 atoms, 60 k-points, 400-point k-mesh for the density of states): 3.0 min on 16 vCPUs (Intel Xeon)."]}}